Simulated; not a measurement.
{"formula": "IrSbS4", "space_group": "C2/m", "property": "electric field gradients and quadrupole couplings", "method": {"name": "r²SCAN+rVV10", "program": "dft", "known_error": "These runs use's own PAW data, which differ from the ground state's."}, "notes": ["The gradients are for atoms at rest. Vzz is the tensor's principal value of largest size. A coupling is the size of eQVzz/h, for the isotope's tabulated quadrupole moment Q (Stone, IAEA, INDC(NDS)-0833, 2021). A site's number counts its element's sites in the structure's order.", "Spin–orbit coupling is left out, which can move the gradients at and beside Ir and Sb. In our tests it moved some heavy elements' by next to nothing, and Bi's in Bi₂Se₃ by over half.", "The remaining notes are on the crystal's structure and ground state.", "The gap in r²SCAN+rVV10 is typically 20 to 30% too narrow, by our tests."], "caution": "Some of these results are doubtful; see the notes after them.", "values": {"sites": {"Ir": {"Vzz_1e21_V_per_m2": -5.11, "asymmetry": 0.92, "Vzz_axis": "along b", "isotope": "191Ir", "quadrupole_coupling_size_MHz": 101, "highest_NQR_line_MHz": 57.1}, "Sb": {"Vzz_1e21_V_per_m2": -11.5, "asymmetry": 0.53, "isotope": "121Sb", "quadrupole_coupling_size_MHz": 151, "highest_NQR_line_MHz": 43.2}, "S1": {"Vzz_1e21_V_per_m2": -6.48, "asymmetry": 0.1, "isotope": "33S", "quadrupole_coupling_size_MHz": 10.9, "highest_NQR_line_MHz": 5.45}, "S2": {"Vzz_1e21_V_per_m2": -9.22, "asymmetry": 0.9, "isotope": "33S", "quadrupole_coupling_size_MHz": 15.5, "highest_NQR_line_MHz": 8.72}}}, "structure": {"cell": {"a": 12.655, "b": 3.603, "c": 6.203, "beta": 117.77}, "sites": [["Ir", "2a", 0, 0, 0], ["Sb", "2d", 0, 0.5, 0.5], ["S", "4i", 0.1238, 0, 0.8083], ["S", "4i", 0.3874, 0, 0.7421]], "relaxed_in": "r²SCAN+rVV10", "starting_structure": "a calculated one from the Alexandria database"}, "ground_state": {"method": "r²SCAN+rVV10", "program": "dft", "energy_above_hull_meV_per_atom": 0, "magnetic_order": "none"}, "notes_on_the_results": {"notes": ["By Löwdin's projections in the DFT code, Ir's d orbitals hold 7.79 electrons, and dxy + dx²−y² − (dxz + dyz)/2 − dz² is +0.05, with z along the axis of Vzz. These counts move charge from anions to cations, so they compare only between sites with like neighbours, and to about 0.03 electron. A positive imbalance makes Vzz more positive, but uneven p orbitals, which aren't counted, often outweigh it.", "The gradient at Ir is less sure than the known error says.", "Where the asymmetry is near 1, Vzz's sign and axis say little."]}, "run_times": {"this_property": ["r²SCAN+rVV10 single point with electric field gradients (6 atoms, 324 k-points): 25 s on 4 vCPUs (Intel Xeon).", "r²SCAN+rVV10 single point (6 atoms, 324 k-points): 19 s on 4 vCPUs (Intel Xeon).", "Together these used 2.9 vCPU-minutes."]}}